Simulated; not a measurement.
{"formula": "NiRhZnSn", "space_group": "F-43m", "property": "orbital make-up of the electronic states", "method": {"name": "r²SCAN, with Löwdin's projections of the states", "program": "our DFT code", "known_error": "In our tests on 61 crystals, our DFT code and VASP agreed within 0.05 eV on a centre and 1 point on a share nine times in ten, but another choice of orbitals often changes a share by 10 to 60% of itself, and typically moves a centre by 0.1 eV, or by 0.3 for an early metal's d and 0.7 for a metal's p."}, "notes": ["Our DFT code projects the states on free atoms' orbitals, made orthogonal by Löwdin's method, and our own script averages over energy, so counts and shares are approximate.", "A shell's centre is the mean energy of the middle 80% of its filled states, over all its element's atoms, and its marks are the means around their 10% and 90% points. Its count includes its share of the bonds, so a formally empty shell has one too.", "In our tests against measurement (in arXiv:1505.05245 and arXiv:2007.11150), r²SCAN put the d states of Zn and Cd 1.6 to 3.2 eV too high.", "Energies are from the Fermi level, and states are counted down to −12 eV, or −17 for Zn 3d, Sn 5s and Sn 5p. A shell may have gaps between its marks, so its centre is a mean and needn't be a level. Weight in a distant band can pull a mark far out, and the centre too.", "Densities of states are of both spins, and are converged to about 5%, except beside narrow peaks and in dips. Those at the Fermi level are averaged over about 0.1 eV, so beside a steep edge they take in its tail.", "The rest of the states lies in shells that aren't named, such as most elements' outer s, or in no orbital, as between the atoms. Most metals' empty p shells aren't projected on, so their neighbours' counts and shares take in part of that weight.", "These states are calculated without spin–orbit coupling, which would split Sn 5p."], "values": {"filled_shells": {"Ni 3d": {"electrons_per_atom": 9.0, "centre_eV": -1.89, "lower_mark_eV": -3.4, "upper_mark_eV": -0.9}, "Rh 4d": {"electrons_per_atom": 8.7, "centre_eV": -2.83, "lower_mark_eV": -5.3, "upper_mark_eV": -1.1}, "Zn 3d": {"electrons_per_atom": 10.0, "centre_eV": -7.71, "lower_mark_eV": -7.9, "upper_mark_eV": -7.2}, "Sn 5s": {"electrons_per_atom": 1.4, "centre_eV": -8.92, "lower_mark_eV": -10.6, "upper_mark_eV": -5.0}, "Sn 5p": {"electrons_per_atom": 3.1, "centre_eV": -4.48, "lower_mark_eV": -7.4, "upper_mark_eV": -1.4}}, "states_at_the_fermi_level_per_eV_per_atom": 0.6, "mean_states_per_eV_per_atom_in_ranges_from_the_fermi_level": {"−1.5 to 0 eV": 0.72, "−0.3 to 0 eV": 0.77, "0 to 0.3 eV": 0.5, "0 to 1.5 eV": 0.36}, "shares_at_the_fermi_level_percent": {"Ni 3d": 33, "Rh 4d": 33, "Sn 5p": 19, "Sn 5s": 2, "the rest": 13}, "states_at_the_fermi_level_per_eV_per_atom_of_its_element": {"Ni 3d": 0.8, "Rh 4d": 0.79, "Zn 3d": 0.01, "Sn 5s": 0.052, "Sn 5p": 0.45}}, "structure": {"cell": {"a": 6.121}, "sites": [["Ni", "4a", 0, 0, 0], ["Rh", "4b", 0.5, 0.5, 0.5], ["Zn", "4c", 0.25, 0.25, 0.25], ["Sn", "4d", 0.75, 0.75, 0.75]], "relaxed_in": "r²SCAN", "starting_structure": "a calculated one from the Open Quantum Materials Database"}, "ground_state": {"method": "r²SCAN", "program": "our DFT code", "energy_above_hull_meV_per_atom": 95, "magnetic_order": "none"}, "notes_on_the_results": {"notes": ["Within 1.5 eV of the Fermi level the density of states, per eV and atom and averaged over about 0.1 eV, is highest (2.93) at the lower end of that range. Within 1.5 eV of the Fermi level it is lowest (0.22) at the upper end of that range."]}, "run_times": {"this_property": ["Our DFT code, r²SCAN single point with density of states (4 atoms, 10×10×10 k-mesh, 19×19×19 k-mesh for the density of states): 12 s on 4 vCPUs (AMD EPYC)."]}}